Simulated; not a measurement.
{"series": "Ni adatoms on faces of Ir", "what_changes": "the face", "about": "These values are gathered from the members' own records, and the series may have further members that aren't given here. A pair of members is compared in the methods that have both. The methods disagree on it if two put it in opposite orders, each by more than any stated margin, and it's otherwise too close to tell if one is within that margin. Signs are counted likewise. A percentage is null where the mean size is within the margin. Agreement between methods doesn't show that they're right.", "quantities": [{"quantity": "barrier for hopping, in the easiest direction, in eV", "methods_and_checks": ["Plane-wave PAW in the DFT code. Sites and paths were searched on a learned potential that was corrected to each member's first method, and were converged in every semilocal one, while any hybrid's values are single points. A barrier for hopping is the highest saddle on the lowest route that was found from the adatom's lowest site to a copy of it, less that site's energy. On flat faces, mostly of metals, r²SCAN+rVV10's barriers have a median error of 26% against 87 measurements, which misses our mark of 20%."], "members": [{"member": "Ir(100)", "note": "Its own record lists a doubt.", "r²SCAN+rVV10": 0.931, "PBEsol": 0.916, "RPBE": 0.781}, {"member": "Ir(110)", "note": "Its own record lists a doubt.", "PBEsol": 0.753, "r²SCAN+rVV10": 0.677, "RPBE": 0.656}, {"member": "Ir(111)", "note": "Its own record lists a doubt.", "r²SCAN+rVV10": 0.258, "PBEsol": 0.223, "RPBE": 0.198}], "agreement": {"margin": 0.02, "all methods": {"on_each_member's_sign": {"agree": 3, "disagree": 0}, "on_each_pair's_order": {"agree": 3, "disagree": 0}}, "PBEsol against r²SCAN+rVV10": {"on_each_member's_sign": {"agree": 3, "disagree": 0}, "on_each_pair's_order": {"agree": 3, "disagree": 0}, "mean_difference": 0.00867, "mean_absolute_difference_as_percent_of_the_mean_size": 6.8, "mean_absolute_difference_in_changes_between_members_as_percent_of_their_mean_size": 16.5}, "RPBE against r²SCAN+rVV10": {"on_each_member's_sign": {"agree": 3, "disagree": 0}, "on_each_pair's_order": {"agree": 3, "disagree": 0}, "mean_difference": -0.077, "mean_absolute_difference_as_percent_of_the_mean_size": 12.4, "mean_absolute_difference_in_changes_between_members_as_percent_of_their_mean_size": 19.2}}}, {"quantity": "barrier for exchange with a surface atom, in eV", "methods_and_checks": ["Plane-wave PAW in the DFT code. Sites and paths were searched on a learned potential that was corrected to each member's first method, and were converged in every semilocal one, while any hybrid's values are single points. In an exchange the adatom takes a surface atom's place, and that atom becomes the adatom. On flat faces, mostly of metals, r²SCAN+rVV10's barriers have a median error of 26% against 87 measurements, which misses our mark of 20%."], "members": [{"member": "Ir(100)", "note": "Its own record lists a doubt.", "r²SCAN+rVV10": 1.35, "PBEsol": 1.492, "RPBE": 1.199}, {"member": "Ir(110)", "note": "Its own record lists a doubt.", "PBEsol": 1.378, "r²SCAN+rVV10": 1.219, "RPBE": 1.177}], "agreement": {"margin": 0.02, "all methods": {"on_each_member's_sign": {"agree": 2, "disagree": 0}, "on_each_pair's_order": {"agree": 1, "disagree": 0}}, "PBEsol against r²SCAN+rVV10": {"on_each_member's_sign": {"agree": 2, "disagree": 0}, "on_each_pair's_order": {"agree": 1, "disagree": 0}, "mean_difference": 0.15, "mean_absolute_difference_as_percent_of_the_mean_size": 11.7, "mean_absolute_difference_in_changes_between_members_as_percent_of_their_mean_size": 13.0}, "RPBE against r²SCAN+rVV10": {"on_each_member's_sign": {"agree": 2, "disagree": 0}, "on_each_pair's_order": {"agree": 1, "disagree": 0}, "mean_difference": -0.0965, "mean_absolute_difference_as_percent_of_the_mean_size": 7.5, "mean_absolute_difference_in_changes_between_members_as_percent_of_their_mean_size": 83.2}}}, {"quantity": "adsorption energy, in eV", "methods_and_checks": ["Plane-wave PAW in the DFT code. Sites and paths were searched on a learned potential that was corrected to each member's first method, and were converged in every semilocal one, while any hybrid's values are single points. An adsorption energy is from the clean slab and the free atom, and is negative where the atom binds. Against 26 measured adsorption energies of metal atoms, nearly all on metals, r²SCAN+rVV10's median error is 26% (0.53 eV; always guessing the measured median gives 15%), and it binds too strongly in 21. That misses our mark of 10%."], "members": [{"member": "Ir(100)", "note": "Its own record lists a doubt.", "r²SCAN+rVV10": -4.918, "PBEsol": -5.447, "RPBE": -4.236}, {"member": "Ir(110)", "note": "Its own record lists a doubt.", "PBEsol": -5.575, "r²SCAN+rVV10": -4.912, "RPBE": -4.278}, {"member": "Ir(111)", "note": "Its own record lists a doubt.", "r²SCAN+rVV10": -4.063, "PBEsol": -4.622, "RPBE": -3.512}], "agreement": {"margin": 0.02, "all methods": {"on_each_member's_sign": {"agree": 3, "disagree": 0}, "on_each_pair's_order": {"agree": 2, "disagree": 0, "too_close_to_tell": 1}}, "PBEsol against r²SCAN+rVV10": {"on_each_member's_sign": {"agree": 3, "disagree": 0}, "on_each_pair's_order": {"agree": 2, "disagree": 0, "too_close_to_tell": 1}, "mean_difference": -0.584, "mean_absolute_difference_as_percent_of_the_mean_size": 12.6, "mean_absolute_difference_in_changes_between_members_as_percent_of_their_mean_size": 15.7}, "RPBE against r²SCAN+rVV10": {"on_each_member's_sign": {"agree": 3, "disagree": 0}, "on_each_pair's_order": {"agree": 2, "disagree": 0, "too_close_to_tell": 1}, "mean_difference": 0.622, "mean_absolute_difference_as_percent_of_the_mean_size": 13.4, "mean_absolute_difference_in_changes_between_members_as_percent_of_their_mean_size": 15.3}}}]}